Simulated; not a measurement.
{"material": "amorphous BaO on 4H-SiC", "family": "amorphous insulators on GaN and silicon carbide", "design": {"channel": "4H-SiC", "host": "Ba", "guest": null, "share": 0.5, "nitrogen": 0}, "what": "one periodic stack of amorphous BaO and 4H-SiC(0001), with two interfaces", "formula": "Ba41C120H24O53Si120", "method": "Quenched from the melt with the learned potential PET-MAD, and partly relaxed in r²SCAN with the channel's inner planes held. The barriers use this stack's line-up, HSE06 edges for the channel, and dielectric-dependent PBE0 edges for the vibrating glass. The channel is two mirrored halves, whose backs are capped with hydrogen and face each other across a gap.", "check_against_measurements": {"summary": "Barriers for holes were compared with 18 photoemission values from three groups, mostly of simple oxides on GaN. A change of insulator within one group's values was 0.63 eV off, against 1.03 eV for predicting no change, but among the metal oxides alone it was hardly better than predicting no change. Barriers for electrons failed the same check (1.6 eV off, no better than no change), and oxynitrides, the interface's own dipole and the other properties are unchecked.", "properties": {"barrier for holes": {"bar": "missed, with an error in a change of 0.63 eV, where 0.5 was allowed and predicting no change gives 1.03", "least_change_taken_as_resolved": "0.65 eV"}}, "failed": {"barrier for electrons": "an error in a change of 1.63 eV, against a bar of 0.50 and 1.60 for predicting no change"}}, "known_limit": "Against 12 measured cases on GaN and SiC, ten of this method's conduction edges were within about 0.8 eV, as often high as low. MgO's was about 3 eV too low, and that of an oxide of Al and Ti 1.5 eV too high. So a change in the barrier for electrons between insulators was no better than predicting none.", "caveats": ["By our own rule, a cell is partly crystallised if its cations' strongest Bragg peak is over half a perfect crystal's. Glassy ones have 0.15 to 0.4 of it, and some lie between.", "The hybrid's gaps of these glasses can miss those of real films by about 2 eV either way. Silica's is 9.9 eV against a measured 8.9 (Afanas'ev and Stesmans, 2000), and MgO's barriers on GaN are 2.3 eV for holes and 0.1 for electrons, against a measured 1.2 and 2.8 (Supardan and colleagues, 2019)."], "quench_ps": 13.8, "partly_crystallised": false, "strongest_bragg_peak_of_the_cations": 0.367, "barriers_ev": {"electrons": 0.041, "holes": 0.518}, "r2scan_gap_at_one_k_point_ev": 1.312, "largest_force_left_ev_angstrom": 0.36, "structure_from_learned_potential": {"lattice_angstrom": [[9.228, 5.328, 0.0], [-9.228, 5.328, 0.0], [0.0, 0.0, 54.036]], "sites_fractional": [["Si", 0.9932, 0.5062, 0.5096], ["Si", 0.1648, 0.832, 0.4976], ["Si", 0.006, 0.9988, 0.5082], ["Si", 0.1642, 0.3308, 0.5096], ["Si", 0.3265, 0.6619, 0.5087], ["Si", 0.331, 0.1641, 0.5087], ["Si", 0.4984, 0.5036, 0.508], ["Si", 0.6686, 0.8342, 0.4988], ["Si", 0.5026, 0.9998, 0.5083], ["Si", 0.664, 0.3369, 0.5096], ["Si", 0.8308, 0.67, 0.5074], ["Si", 0.8316, 0.167, 0.51], ["C", 0.1644, 0.6641, 0.4952], ["C", 0.335, 0.9994, 0.4954], ["C", 0.1667, 0.1668, 0.496], ["C", 0.3297, 0.4992, 0.4964], ["C", 0.4976, 0.8307, 0.496], ["C", 0.4969, 0.3339, 0.4967], ["C", 0.665, 0.6657, 0.4942], ["C", 0.8374, 0.0025, 0.4962], ["C", 0.666, 0.168, 0.4969], ["C", 0.8291, 0.502, 0.496], ["C", 0.9982, 0.8325, 0.4943], ["C", 0.9976, 0.3362, 0.4979], ["Si", 0.1657, 0.6641, 0.4599], ["Si", 0.3351, 0.0018, 0.4599], ["Si", 0.1672, 0.1678, 0.4612], ["Si", 0.3321, 0.499, 0.4613], ["Si", 0.4988, 0.8326, 0.4601], ["Si", 0.4992, 0.3336, 0.4615], ["Si", 0.6658, 0.6648, 0.4595], ["Si", 0.8354, 0.0023, 0.4603], ["Si", 0.6672, 0.168, 0.4615], ["Si", 0.8321, 0.4993, 0.4612], ["Si", 0.9989, 0.8332, 0.4594], ["Si", 0.999, 0.3339, 0.462], ["C", 0.1667, 0.5, 0.449], ["C", 0.3333, 0.8333, 0.449], ["C", 0.1667, 1.0, 0.449], ["C", 0.3333, 0.3333, 0.449], ["C", 0.5, 0.6667, 0.449], ["C", 0.5, 0.1667, 0.449], ["C", 0.6667, 0.5, 0.449], ["C", 0.8333, 0.8333, 0.449], ["C", 0.6667, 1.0, 0.449], ["C", 0.8333, 0.3333, 0.449], ["C", 0.0, 0.6667, 0.449], ["C", 0.0, 0.1667, 0.449], ["Si", 0.1667, 0.5, 0.414], ["Si", 0.3333, 0.8333, 0.414], ["Si", 0.1667, 1.0, 0.414], ["Si", 0.3333, 0.3333, 0.414], ["Si", 0.5, 0.6667, 0.414], ["Si", 0.5, 0.1667, 0.414], ["Si", 0.6667, 0.5, 0.414], ["Si", 0.8333, 0.8333, 0.414], ["Si", 0.6667, 1.0, 0.414], ["Si", 0.8333, 0.3333, 0.414], ["Si", 0.0, 0.6667, 0.414], ["Si", 0.0, 0.1667, 0.414], ["C", 0.1667, 0.6667, 0.4023], ["C", 0.3333, 0.0, 0.4023], ["C", 0.1667, 0.1667, 0.4023], ["C", 0.3333, 0.5, 0.4023], ["C", 0.5, 0.8333, 0.4023], ["C", 0.5, 0.3333, 0.4023], ["C", 0.6667, 0.6667, 0.4023], ["C", 0.8333, 0.0, 0.4023], ["C", 0.6667, 0.1667, 0.4023], ["C", 0.8333, 0.5, 0.4023], ["C", 0.0, 0.8333, 0.4023], ["C", 0.0, 0.3333, 0.4023], ["Si", 0.1667, 0.6667, 0.3673], ["Si", 0.3333, 0.0, 0.3673], ["Si", 0.1667, 0.1667, 0.3673], ["Si", 0.3333, 0.5, 0.3673], ["Si", 0.5, 0.8333, 0.3673], ["Si", 0.5, 0.3333, 0.3673], ["Si", 0.6667, 0.6667, 0.3673], ["Si", 0.8333, 0.0, 0.3673], ["Si", 0.6667, 0.1667, 0.3673], ["Si", 0.8333, 0.5, 0.3673], ["Si", 0.0, 0.8333, 0.3673], ["Si", 0.0, 0.3333, 0.3673], ["C", 1.0, 0.5, 0.3558], ["C", 0.1667, 0.8333, 0.3558], ["C", 0.0, 0.0, 0.3558], ["C", 0.1667, 0.3333, 0.3558], ["C", 0.3333, 0.6667, 0.3558], ["C", 0.3333, 0.1667, 0.3558], ["C", 0.5, 0.5, 0.3558], ["C", 0.6667, 0.8333, 0.3558], ["C", 0.5, 1.0, 0.3558], ["C", 0.6667, 0.3333, 0.3558], ["C", 0.8333, 0.6667, 0.3558], ["C", 0.8333, 0.1667, 0.3558], ["Si", 1.0, 0.5, 0.3208], ["Si", 0.1667, 0.8333, 0.3208], ["Si", 0.0, 0.0, 0.3208], ["Si", 0.1667, 0.3333, 0.3208], ["Si", 0.3333, 0.6667, 0.3208], ["Si", 0.3333, 0.1667, 0.3208], ["Si", 0.5, 0.5, 0.3208], ["Si", 0.6667, 0.8333, 0.3208], ["Si", 0.5, 1.0, 0.3208], ["Si", 0.6667, 0.3333, 0.3208], ["Si", 0.8333, 0.6667, 0.3208], ["Si", 0.8333, 0.1667, 0.3208], ["C", 0.1667, 0.6667, 0.3091], ["C", 0.3333, 0.0, 0.3091], ["C", 0.1667, 0.1667, 0.3091], ["C", 0.3333, 0.5, 0.3091], ["C", 0.5, 0.8333, 0.3091], ["C", 0.5, 0.3333, 0.3091], ["C", 0.6667, 0.6667, 0.3091], ["C", 0.8333, 0.0, 0.3091], ["C", 0.6667, 0.1667, 0.3091], ["C", 0.8333, 0.5, 0.3091], ["C", 0.0, 0.8333, 0.3091], ["C", 0.0, 0.3333, 0.3091], ["H", 0.1667, 0.6667, 0.2893], ["H", 0.3333, 0.0, 0.2893], ["H", 0.1667, 0.1667, 0.2893], ["H", 0.3333, 0.5, 0.2893], ["H", 0.5, 0.8333, 0.2893], ["H", 0.5, 0.3333, 0.2893], ["H", 0.6667, 0.6667, 0.2893], ["H", 0.8333, 0.0, 0.2893], ["H", 0.6667, 0.1667, 0.2893], ["H", 0.8333, 0.5, 0.2893], ["H", 0.0, 0.8333, 0.2893], ["H", 0.0, 0.3333, 0.2893], ["Si", 0.0002, 0.4992, 0.9989], ["Si", 0.1713, 0.8361, 0.9977], ["Si", 0.0005, 0.9973, 0.9984], ["Si", 0.1643, 0.3292, 0.0101], ["Si", 0.3321, 0.6642, 0.9995], ["Si", 0.3356, 0.1775, 0.998], ["Si", 0.5027, 0.4997, 0.0082], ["Si", 0.6604, 0.8308, 0.9976], ["Si", 0.5028, 0.0059, 0.9964], ["Si", 0.6709, 0.341, 0.9985], ["Si", 0.8367, 0.6695, 0.9993], ["Si", 0.8351, 0.162, 0.9981], ["C", 0.1671, 0.6665, 0.0109], ["C", 0.3363, 0.0074, 0.0096], ["C", 0.166, 0.1636, 0.0123], ["C", 0.3339, 0.4985, 0.013], ["C", 0.4979, 0.8348, 0.0104], ["C", 0.5025, 0.3334, 0.0125], ["C", 0.6671, 0.6687, 0.0118], ["C", 0.8316, 0.9953, 0.0105], ["C", 0.6707, 0.1707, 0.0099], ["C", 0.836, 0.5026, 0.0114], ["C", 0.0035, 0.8345, 0.0111], ["C", 0.9987, 0.332, 0.0121], ["Si", 0.1666, 0.668, 0.0459], ["Si", 0.3341, 0.0011, 0.0452], ["Si", 0.1661, 0.1639, 0.0475], ["Si", 0.3338, 0.5011, 0.0485], ["Si", 0.4998, 0.8352, 0.0456], ["Si", 0.5009, 0.3318, 0.0474], ["Si", 0.6681, 0.6684, 0.0472], ["Si", 0.832, 0.9985, 0.0457], ["Si", 0.6671, 0.1667, 0.0454], ["Si", 0.8345, 0.5009, 0.0461], ["Si", 0.0009, 0.8332, 0.0459], ["Si", 0.9978, 0.3328, 0.0474], ["C", 0.1667, 0.5, 0.0581], ["C", 0.3333, 0.8333, 0.0581], ["C", 0.1667, 1.0, 0.0581], ["C", 0.3333, 0.3333, 0.0581], ["C", 0.5, 0.6667, 0.0581], ["C", 0.5, 0.1667, 0.0581], ["C", 0.6667, 0.5, 0.0581], ["C", 0.8333, 0.8333, 0.0581], ["C", 0.6667, 1.0, 0.0581], ["C", 0.8333, 0.3333, 0.0581], ["C", 0.0, 0.6667, 0.0581], ["C", 0.0, 0.1667, 0.0581], ["Si", 0.1667, 0.5, 0.0932], ["Si", 0.3333, 0.8333, 0.0932], ["Si", 0.1667, 1.0, 0.0932], ["Si", 0.3333, 0.3333, 0.0932], ["Si", 0.5, 0.6667, 0.0932], ["Si", 0.5, 0.1667, 0.0932], ["Si", 0.6667, 0.5, 0.0932], ["Si", 0.8333, 0.8333, 0.0932], ["Si", 0.6667, 1.0, 0.0932], ["Si", 0.8333, 0.3333, 0.0932], ["Si", 0.0, 0.6667, 0.0932], ["Si", 0.0, 0.1667, 0.0932], ["C", 0.1667, 0.6667, 0.1049], ["C", 0.3333, 0.0, 0.1049], ["C", 0.1667, 0.1667, 0.1049], ["C", 0.3333, 0.5, 0.1049], ["C", 0.5, 0.8333, 0.1049], ["C", 0.5, 0.3333, 0.1049], ["C", 0.6667, 0.6667, 0.1049], ["C", 0.8333, 0.0, 0.1049], ["C", 0.6667, 0.1667, 0.1049], ["C", 0.8333, 0.5, 0.1049], ["C", 0.0, 0.8333, 0.1049], ["C", 0.0, 0.3333, 0.1049], ["Si", 0.1667, 0.6667, 0.1398], ["Si", 0.3333, 0.0, 0.1398], ["Si", 0.1667, 0.1667, 0.1398], ["Si", 0.3333, 0.5, 0.1398], ["Si", 0.5, 0.8333, 0.1398], ["Si", 0.5, 0.3333, 0.1398], ["Si", 0.6667, 0.6667, 0.1398], ["Si", 0.8333, 0.0, 0.1398], ["Si", 0.6667, 0.1667, 0.1398], ["Si", 0.8333, 0.5, 0.1398], ["Si", 0.0, 0.8333, 0.1398], ["Si", 0.0, 0.3333, 0.1398], ["C", 1.0, 0.5, 0.1513], ["C", 0.1667, 0.8333, 0.1513], ["C", 0.0, 0.0, 0.1513], ["C", 0.1667, 0.3333, 0.1513], ["C", 0.3333, 0.6667, 0.1513], ["C", 0.3333, 0.1667, 0.1513], ["C", 0.5, 0.5, 0.1513], ["C", 0.6667, 0.8333, 0.1513], ["C", 0.5, 1.0, 0.1513], ["C", 0.6667, 0.3333, 0.1513], ["C", 0.8333, 0.6667, 0.1513], ["C", 0.8333, 0.1667, 0.1513], ["Si", 1.0, 0.5, 0.1864], ["Si", 0.1667, 0.8333, 0.1864], ["Si", 0.0, 0.0, 0.1864], ["Si", 0.1667, 0.3333, 0.1864], ["Si", 0.3333, 0.6667, 0.1864], ["Si", 0.3333, 0.1667, 0.1864], ["Si", 0.5, 0.5, 0.1864], ["Si", 0.6667, 0.8333, 0.1864], ["Si", 0.5, 1.0, 0.1864], ["Si", 0.6667, 0.3333, 0.1864], ["Si", 0.8333, 0.6667, 0.1864], ["Si", 0.8333, 0.1667, 0.1864], ["C", 0.1667, 0.6667, 0.1981], ["C", 0.3333, 0.0, 0.1981], ["C", 0.1667, 0.1667, 0.1981], ["C", 0.3333, 0.5, 0.1981], ["C", 0.5, 0.8333, 0.1981], ["C", 0.5, 0.3333, 0.1981], ["C", 0.6667, 0.6667, 0.1981], ["C", 0.8333, 0.0, 0.1981], ["C", 0.6667, 0.1667, 0.1981], ["C", 0.8333, 0.5, 0.1981], ["C", 0.0, 0.8333, 0.1981], ["C", 0.0, 0.3333, 0.1981], ["H", 0.1667, 0.6667, 0.2179], ["H", 0.3333, 0.0, 0.2179], ["H", 0.1667, 0.1667, 0.2179], ["H", 0.3333, 0.5, 0.2179], ["H", 0.5, 0.8333, 0.2179], ["H", 0.5, 0.3333, 0.2179], ["H", 0.6667, 0.6667, 0.2179], ["H", 0.8333, 0.0, 0.2179], ["H", 0.6667, 0.1667, 0.2179], ["H", 0.8333, 0.5, 0.2179], ["H", 0.0, 0.8333, 0.2179], ["H", 0.0, 0.3333, 0.2179], ["O", 0.2145, 0.3963, 0.7831], ["O", 0.0671, 0.7314, 0.8369], ["Ba", 0.602, 0.5917, 0.6886], ["O", 0.8558, 0.1646, 0.9686], ["O", 0.6469, 0.0498, 0.784], ["Ba", 0.2423, 0.8765, 0.5563], ["Ba", 0.3657, 0.7835, 0.9364], ["O", 0.8253, 0.6987, 0.5361], ["O", 0.634, 0.6982, 0.5962], ["O", 0.099, 0.6226, 0.6439], ["Ba", 0.1522, 0.6232, 0.7985], ["O", 0.5719, 0.3238, 0.5996], ["O", 0.4213, 0.2183, 0.7921], ["O", 0.4948, 0.9809, 0.5378], ["O", 0.8246, 0.6744, 0.97], ["Ba", 0.268, 0.6653, 0.6835], ["Ba", 0.4477, 0.1959, 0.6922], ["Ba", 0.0995, 0.3761, 0.8889], ["Ba", 0.4333, 0.0835, 0.6299], ["O", 0.4602, 0.0038, 0.8362], ["O", 0.2697, 0.4206, 0.6019], ["O", 0.0168, 0.9825, 0.5371], ["O", 0.1793, 0.8343, 0.9679], ["O", 0.9077, 0.4323, 0.9038], ["Ba", 0.678, 0.9978, 0.6886], ["O", 0.2831, 0.5318, 0.9178], ["Ba", 0.636, 0.2434, 0.8117], ["O", 0.184, 0.8658, 0.779], ["O", 0.6649, 0.3467, 0.5394], ["O", 0.7814, 0.6922, 0.9154], ["O", 0.9522, 0.1525, 0.743], ["Ba", 0.9822, 0.6429, 0.9385], ["Ba", 0.2219, 0.002, 0.8187], ["O", 0.3363, 0.2241, 0.9697], ["O", 0.967, 0.9872, 0.7977], ["O", 0.9972, 0.9854, 0.6136], ["Ba", 0.4247, 0.4714, 0.809], ["Ba", 0.3334, 0.6846, 0.6224], ["O", 0.3284, 0.1371, 0.538], ["Ba", 0.5936, 0.8682, 0.8194], ["Ba", 0.3879, 0.3371, 0.568], ["O", 0.1784, 0.8248, 0.9056], ["Ba", 0.5649, 0.7737, 0.5578], ["O", 0.8829, 0.2478, 0.5997], ["O", 0.3254, 0.6224, 0.971], ["O", 0.3364, 0.2875, 0.7253], ["Ba", 0.9504, 0.2173, 0.7918], ["Ba", 0.7395, 0.9177, 0.626], ["Ba", 0.1517, 0.3514, 0.9525], ["O", 0.6242, 0.69, 0.7877], ["Ba", 0.5348, 0.49, 0.629], ["Ba", 0.3569, 0.5247, 0.7426], ["O", 0.4875, 0.9108, 0.6553], ["O", 0.5128, 0.5329, 0.5375], ["Ba", 0.2981, 0.7932, 0.8627], ["Ba", 0.8766, 0.3463, 0.737], ["Ba", 0.9812, 0.0932, 0.5721], ["O", 0.7593, 0.7679, 0.6585], ["O", 0.3499, 0.4971, 0.668], ["Ba", 0.5878, 0.5558, 0.9453], ["Ba", 0.7392, 0.2486, 0.939], ["O", 0.6171, 0.1371, 0.7209], ["O", 0.3886, 0.8963, 0.5931], ["O", 0.9936, 0.4734, 0.9696], ["O", 0.0602, 0.1711, 0.917], ["O", 0.8872, 0.4298, 0.7861], ["O", 0.1668, 0.324, 0.5396], ["O", 0.1368, 0.4877, 0.7182], ["Ba", 0.7225, 0.9057, 0.7536], ["O", 0.0232, 0.0127, 0.9691], ["Ba", 0.1172, 0.2635, 0.6978], ["Ba", 0.1274, 0.2344, 0.6352], ["O", 0.998, 0.5421, 0.5387], ["O", 0.8269, 0.1483, 0.5397], ["O", 0.6461, 0.8082, 0.9682], ["O", 0.3567, 0.648, 0.8305], ["Ba", 0.8587, 0.3716, 0.642], ["O", 0.6253, 0.3693, 0.6627], ["O", 0.9115, 0.1947, 0.6657], ["O", 0.5592, 0.7561, 0.7186], ["Ba", 0.916, 0.6484, 0.8803], ["O", 0.6605, 0.3618, 0.9692], ["O", 0.2386, 0.0833, 0.6585], ["Ba", 0.1783, 0.1368, 0.7613], ["Ba", 0.7741, 0.5586, 0.5715], ["Ba", 0.2142, 0.0436, 0.9343], ["O", 0.5107, 0.0131, 0.9666], ["Ba", 0.6486, 0.1663, 0.5724], ["O", 0.3154, 0.6692, 0.5384], ["Ba", 0.0249, 0.8346, 0.6464], ["Ba", 0.096, 0.4502, 0.5715], ["Ba", 0.8407, 0.9429, 0.9352], ["Ba", 0.8898, 0.7276, 0.7939], ["Ba", 0.4488, 0.0421, 0.7578]]}, "structure_after_r2scan": {"lattice_angstrom": [[9.228, 5.328, 0.0], [-9.228, 5.328, 0.0], [0.0, 0.0, 54.036]], "sites_fractional": [["Si", 0.9977, 0.5, 0.5093], ["Si", 0.1651, 0.8308, 0.499], ["Si", 0.9998, 0.9969, 0.5085], ["Si", 0.167, 0.3309, 0.509], ["Si", 0.3339, 0.6654, 0.5087], ["Si", 0.3268, 0.1595, 0.508], ["Si", 0.4973, 0.5016, 0.5081], ["Si", 0.6683, 0.8336, 0.4985], ["Si", 0.505, 0.0002, 0.5081], ["Si", 0.6651, 0.3326, 0.5095], ["Si", 0.8314, 0.6658, 0.5083], ["Si", 0.832, 0.164, 0.5098], ["C", 0.1666, 0.6639, 0.4957], ["C", 0.3355, 0.9977, 0.4951], ["C", 0.164, 0.1638, 0.4959], ["C", 0.3312, 0.4995, 0.496], ["C", 0.4992, 0.832, 0.4952], ["C", 0.4969, 0.3313, 0.4971], ["C", 0.6663, 0.6649, 0.4947], ["C", 0.8357, 0.0011, 0.4953], ["C", 0.6676, 0.1673, 0.4965], ["C", 0.8317, 0.4993, 0.4965], ["C", 0.998, 0.831, 0.4951], ["C", 0.999, 0.3325, 0.4974], ["Si", 0.1662, 0.6644, 0.4602], ["Si", 0.3348, 0.001, 0.46], ["Si", 0.1664, 0.1668, 0.4612], ["Si", 0.3324, 0.4992, 0.4613], ["Si", 0.499, 0.8328, 0.4599], ["Si", 0.4988, 0.3329, 0.4617], ["Si", 0.6662, 0.6647, 0.4598], ["Si", 0.8351, 0.0021, 0.4601], ["Si", 0.6676, 0.1677, 0.4615], ["Si", 0.8327, 0.499, 0.4615], ["Si", 0.999, 0.8328, 0.46], ["Si", 0.999, 0.3331, 0.4619], ["C", 0.1667, 0.5, 0.449], ["C", 0.3333, 0.8333, 0.449], ["C", 0.1667, 1.0, 0.449], ["C", 0.3333, 0.3333, 0.449], ["C", 0.5, 0.6667, 0.449], ["C", 0.5, 0.1667, 0.449], ["C", 0.6667, 0.5, 0.449], ["C", 0.8333, 0.8333, 0.449], ["C", 0.6667, 1.0, 0.449], ["C", 0.8333, 0.3333, 0.449], ["C", 0.0, 0.6667, 0.449], ["C", 0.0, 0.1667, 0.449], ["Si", 0.1667, 0.5, 0.414], ["Si", 0.3333, 0.8333, 0.414], ["Si", 0.1667, 1.0, 0.414], ["Si", 0.3333, 0.3333, 0.414], ["Si", 0.5, 0.6667, 0.414], ["Si", 0.5, 0.1667, 0.414], ["Si", 0.6667, 0.5, 0.414], ["Si", 0.8333, 0.8333, 0.414], ["Si", 0.6667, 1.0, 0.414], ["Si", 0.8333, 0.3333, 0.414], ["Si", 0.0, 0.6667, 0.414], ["Si", 0.0, 0.1667, 0.414], ["C", 0.1667, 0.6667, 0.4023], ["C", 0.3333, 0.0, 0.4023], ["C", 0.1667, 0.1667, 0.4023], ["C", 0.3333, 0.5, 0.4023], ["C", 0.5, 0.8333, 0.4023], ["C", 0.5, 0.3333, 0.4023], ["C", 0.6667, 0.6667, 0.4023], ["C", 0.8333, 0.0, 0.4023], ["C", 0.6667, 0.1667, 0.4023], ["C", 0.8333, 0.5, 0.4023], ["C", 0.0, 0.8333, 0.4023], ["C", 0.0, 0.3333, 0.4023], ["Si", 0.1667, 0.6667, 0.3673], ["Si", 0.3333, 0.0, 0.3673], ["Si", 0.1667, 0.1667, 0.3673], ["Si", 0.3333, 0.5, 0.3673], ["Si", 0.5, 0.8333, 0.3673], ["Si", 0.5, 0.3333, 0.3673], ["Si", 0.6667, 0.6667, 0.3673], ["Si", 0.8333, 0.0, 0.3673], ["Si", 0.6667, 0.1667, 0.3673], ["Si", 0.8333, 0.5, 0.3673], ["Si", 0.0, 0.8333, 0.3673], ["Si", 0.0, 0.3333, 0.3673], ["C", 1.0, 0.5, 0.3558], ["C", 0.1667, 0.8333, 0.3558], ["C", 0.0, 0.0, 0.3558], ["C", 0.1667, 0.3333, 0.3558], ["C", 0.3333, 0.6667, 0.3558], ["C", 0.3333, 0.1667, 0.3558], ["C", 0.5, 0.5, 0.3558], ["C", 0.6667, 0.8333, 0.3558], ["C", 0.5, 1.0, 0.3558], ["C", 0.6667, 0.3333, 0.3558], ["C", 0.8333, 0.6667, 0.3558], ["C", 0.8333, 0.1667, 0.3558], ["Si", 1.0, 0.5, 0.3208], ["Si", 0.1667, 0.8333, 0.3208], ["Si", 0.0, 0.0, 0.3208], ["Si", 0.1667, 0.3333, 0.3208], ["Si", 0.3333, 0.6667, 0.3208], ["Si", 0.3333, 0.1667, 0.3208], ["Si", 0.5, 0.5, 0.3208], ["Si", 0.6667, 0.8333, 0.3208], ["Si", 0.5, 1.0, 0.3208], ["Si", 0.6667, 0.3333, 0.3208], ["Si", 0.8333, 0.6667, 0.3208], ["Si", 0.8333, 0.1667, 0.3208], ["C", 0.1667, 0.6667, 0.3091], ["C", 0.3333, 0.0, 0.3091], ["C", 0.1667, 0.1667, 0.3091], ["C", 0.3333, 0.5, 0.3091], ["C", 0.5, 0.8333, 0.3091], ["C", 0.5, 0.3333, 0.3091], ["C", 0.6667, 0.6667, 0.3091], ["C", 0.8333, 0.0, 0.3091], ["C", 0.6667, 0.1667, 0.3091], ["C", 0.8333, 0.5, 0.3091], ["C", 0.0, 0.8333, 0.3091], ["C", 0.0, 0.3333, 0.3091], ["H", 0.1667, 0.6667, 0.2893], ["H", 0.3333, 0.0, 0.2893], ["H", 0.1667, 0.1667, 0.2893], ["H", 0.3333, 0.5, 0.2893], ["H", 0.5, 0.8333, 0.2893], ["H", 0.5, 0.3333, 0.2893], ["H", 0.6667, 0.6667, 0.2893], ["H", 0.8333, 0.0, 0.2893], ["H", 0.6667, 0.1667, 0.2893], ["H", 0.8333, 0.5, 0.2893], ["H", 0.0, 0.8333, 0.2893], ["H", 0.0, 0.3333, 0.2893], ["Si", 0.0004, 0.4985, 0.9992], ["Si", 0.1701, 0.8344, 0.9978], ["Si", 0.0012, 0.9975, 0.9987], ["Si", 0.1644, 0.3296, 0.0094], ["Si", 0.332, 0.6632, 0.9997], ["Si", 0.3354, 0.1776, 0.9981], ["Si", 0.5019, 0.4986, 0.0082], ["Si", 0.6601, 0.8309, 0.9977], ["Si", 0.5016, 0.0054, 0.9963], ["Si", 0.6708, 0.341, 0.9984], ["Si", 0.8367, 0.67, 0.9993], ["Si", 0.8351, 0.1618, 0.9982], ["C", 0.1674, 0.666, 0.011], ["C", 0.3352, 0.0065, 0.0094], ["C", 0.166, 0.1642, 0.0123], ["C", 0.3337, 0.4983, 0.0134], ["C", 0.4975, 0.8347, 0.0103], ["C", 0.5025, 0.3329, 0.0124], ["C", 0.6667, 0.6683, 0.0116], ["C", 0.8316, 0.9951, 0.0104], ["C", 0.6701, 0.1701, 0.0096], ["C", 0.8361, 0.5028, 0.0113], ["C", 0.0034, 0.8342, 0.0111], ["C", 0.9983, 0.3312, 0.0122], ["Si", 0.1666, 0.6679, 0.0459], ["Si", 0.3338, 0.0011, 0.0451], ["Si", 0.1659, 0.1641, 0.0474], ["Si", 0.3337, 0.5009, 0.0486], ["Si", 0.4995, 0.8352, 0.0455], ["Si", 0.5009, 0.3319, 0.0473], ["Si", 0.6677, 0.6678, 0.0471], ["Si", 0.8319, 0.9983, 0.0456], ["Si", 0.6672, 0.1667, 0.0452], ["Si", 0.8346, 0.5009, 0.046], ["Si", 0.0009, 0.833, 0.0458], ["Si", 0.9979, 0.3324, 0.0473], ["C", 0.1667, 0.5, 0.0581], ["C", 0.3333, 0.8333, 0.0581], ["C", 0.1667, 1.0, 0.0581], ["C", 0.3333, 0.3333, 0.0581], ["C", 0.5, 0.6667, 0.0581], ["C", 0.5, 0.1667, 0.0581], ["C", 0.6667, 0.5, 0.0581], ["C", 0.8333, 0.8333, 0.0581], ["C", 0.6667, 1.0, 0.0581], ["C", 0.8333, 0.3333, 0.0581], ["C", 0.0, 0.6667, 0.0581], ["C", 0.0, 0.1667, 0.0581], ["Si", 0.1667, 0.5, 0.0932], ["Si", 0.3333, 0.8333, 0.0932], ["Si", 0.1667, 1.0, 0.0932], ["Si", 0.3333, 0.3333, 0.0932], ["Si", 0.5, 0.6667, 0.0932], ["Si", 0.5, 0.1667, 0.0932], ["Si", 0.6667, 0.5, 0.0932], ["Si", 0.8333, 0.8333, 0.0932], ["Si", 0.6667, 1.0, 0.0932], ["Si", 0.8333, 0.3333, 0.0932], ["Si", 0.0, 0.6667, 0.0932], ["Si", 0.0, 0.1667, 0.0932], ["C", 0.1667, 0.6667, 0.1049], ["C", 0.3333, 0.0, 0.1049], ["C", 0.1667, 0.1667, 0.1049], ["C", 0.3333, 0.5, 0.1049], ["C", 0.5, 0.8333, 0.1049], ["C", 0.5, 0.3333, 0.1049], ["C", 0.6667, 0.6667, 0.1049], ["C", 0.8333, 0.0, 0.1049], ["C", 0.6667, 0.1667, 0.1049], ["C", 0.8333, 0.5, 0.1049], ["C", 0.0, 0.8333, 0.1049], ["C", 0.0, 0.3333, 0.1049], ["Si", 0.1667, 0.6667, 0.1398], ["Si", 0.3333, 0.0, 0.1398], ["Si", 0.1667, 0.1667, 0.1398], ["Si", 0.3333, 0.5, 0.1398], ["Si", 0.5, 0.8333, 0.1398], ["Si", 0.5, 0.3333, 0.1398], ["Si", 0.6667, 0.6667, 0.1398], ["Si", 0.8333, 0.0, 0.1398], ["Si", 0.6667, 0.1667, 0.1398], ["Si", 0.8333, 0.5, 0.1398], ["Si", 0.0, 0.8333, 0.1398], ["Si", 0.0, 0.3333, 0.1398], ["C", 1.0, 0.5, 0.1513], ["C", 0.1667, 0.8333, 0.1513], ["C", 0.0, 0.0, 0.1513], ["C", 0.1667, 0.3333, 0.1513], ["C", 0.3333, 0.6667, 0.1513], ["C", 0.3333, 0.1667, 0.1513], ["C", 0.5, 0.5, 0.1513], ["C", 0.6667, 0.8333, 0.1513], ["C", 0.5, 1.0, 0.1513], ["C", 0.6667, 0.3333, 0.1513], ["C", 0.8333, 0.6667, 0.1513], ["C", 0.8333, 0.1667, 0.1513], ["Si", 1.0, 0.5, 0.1864], ["Si", 0.1667, 0.8333, 0.1864], ["Si", 0.0, 0.0, 0.1864], ["Si", 0.1667, 0.3333, 0.1864], ["Si", 0.3333, 0.6667, 0.1864], ["Si", 0.3333, 0.1667, 0.1864], ["Si", 0.5, 0.5, 0.1864], ["Si", 0.6667, 0.8333, 0.1864], ["Si", 0.5, 1.0, 0.1864], ["Si", 0.6667, 0.3333, 0.1864], ["Si", 0.8333, 0.6667, 0.1864], ["Si", 0.8333, 0.1667, 0.1864], ["C", 0.1667, 0.6667, 0.1981], ["C", 0.3333, 0.0, 0.1981], ["C", 0.1667, 0.1667, 0.1981], ["C", 0.3333, 0.5, 0.1981], ["C", 0.5, 0.8333, 0.1981], ["C", 0.5, 0.3333, 0.1981], ["C", 0.6667, 0.6667, 0.1981], ["C", 0.8333, 0.0, 0.1981], ["C", 0.6667, 0.1667, 0.1981], ["C", 0.8333, 0.5, 0.1981], ["C", 0.0, 0.8333, 0.1981], ["C", 0.0, 0.3333, 0.1981], ["H", 0.1667, 0.6667, 0.2179], ["H", 0.3333, 0.0, 0.2179], ["H", 0.1667, 0.1667, 0.2179], ["H", 0.3333, 0.5, 0.2179], ["H", 0.5, 0.8333, 0.2179], ["H", 0.5, 0.3333, 0.2179], ["H", 0.6667, 0.6667, 0.2179], ["H", 0.8333, 0.0, 0.2179], ["H", 0.6667, 0.1667, 0.2179], ["H", 0.8333, 0.5, 0.2179], ["H", 0.0, 0.8333, 0.2179], ["H", 0.0, 0.3333, 0.2179], ["O", 0.2281, 0.3678, 0.7825], ["O", 0.0742, 0.7016, 0.8392], ["Ba", 0.568, 0.5985, 0.6859], ["O", 0.8565, 0.1634, 0.9685], ["O", 0.6589, 0.006, 0.7865], ["Ba", 0.2553, 0.8841, 0.5567], ["Ba", 0.3669, 0.7797, 0.9375], ["O", 0.8226, 0.679, 0.5376], ["O", 0.6043, 0.7565, 0.5978], ["O", 0.0802, 0.634, 0.6427], ["Ba", 0.1529, 0.5773, 0.804], ["O", 0.6314, 0.36, 0.6004], ["O", 0.4323, 0.1819, 0.7915], ["O", 0.501, 0.9867, 0.5376], ["O", 0.826, 0.6784, 0.9699], ["Ba", 0.2111, 0.6383, 0.6814], ["Ba", 0.4381, 0.2072, 0.6945], ["Ba", 0.1011, 0.3661, 0.8891], ["Ba", 0.4175, 0.1351, 0.6316], ["O", 0.4772, 0.9715, 0.8403], ["O", 0.2931, 0.3791, 0.5989], ["O", 0.9851, 0.9742, 0.5375], ["O", 0.1767, 0.8284, 0.9679], ["O", 0.9061, 0.4212, 0.9038], ["Ba", 0.6432, 0.991, 0.6891], ["O", 0.2838, 0.5303, 0.917], ["Ba", 0.648, 0.2079, 0.8128], ["O", 0.2032, 0.8125, 0.7816], ["O", 0.6655, 0.3343, 0.5395], ["O", 0.7746, 0.6854, 0.9148], ["O", 0.9443, 0.1149, 0.7445], ["Ba", 0.9762, 0.6332, 0.9392], ["Ba", 0.2427, 0.9712, 0.8194], ["O", 0.3376, 0.2259, 0.9696], ["O", 0.0175, 0.9729, 0.7985], ["O", 0.0082, 0.0113, 0.6162], ["Ba", 0.4398, 0.4422, 0.8087], ["Ba", 0.3613, 0.7566, 0.624], ["O", 0.3111, 0.1244, 0.5372], ["Ba", 0.6001, 0.832, 0.8239], ["Ba", 0.4324, 0.3258, 0.5663], ["O", 0.1764, 0.8117, 0.9058], ["Ba", 0.6346, 0.7877, 0.5545], ["O", 0.9141, 0.2711, 0.6003], ["O", 0.3251, 0.6166, 0.9713], ["O", 0.3197, 0.3099, 0.7232], ["Ba", 0.9572, 0.1712, 0.7917], ["Ba", 0.7678, 0.9772, 0.6286], ["Ba", 0.1498, 0.3456, 0.9527], ["O", 0.6543, 0.6698, 0.7925], ["Ba", 0.5459, 0.5296, 0.6238], ["Ba", 0.3098, 0.5184, 0.7412], ["O", 0.4613, 0.9508, 0.6561], ["O", 0.51, 0.5291, 0.5374], ["Ba", 0.3032, 0.7618, 0.8667], ["Ba", 0.8534, 0.3116, 0.7408], ["Ba", 0.0209, 0.1276, 0.573], ["O", 0.7545, 0.7995, 0.6613], ["O", 0.3574, 0.5544, 0.6585], ["Ba", 0.5857, 0.5549, 0.9462], ["Ba", 0.7316, 0.2391, 0.9396], ["O", 0.5982, 0.1333, 0.7232], ["O", 0.3883, 0.9644, 0.5948], ["O", 0.9955, 0.4719, 0.9698], ["O", 0.0665, 0.1661, 0.9168], ["O", 0.8886, 0.3853, 0.7895], ["O", 0.1779, 0.3292, 0.5388], ["O", 0.0891, 0.4495, 0.7153], ["Ba", 0.7268, 0.8576, 0.7551], ["O", 0.0267, 0.0136, 0.9692], ["Ba", 0.0633, 0.2034, 0.6996], ["Ba", 0.1349, 0.2773, 0.6364], ["O", 0.0112, 0.5233, 0.5389], ["O", 0.8264, 0.1404, 0.5393], ["O", 0.6446, 0.8094, 0.968], ["O", 0.3642, 0.6079, 0.8332], ["Ba", 0.8391, 0.382, 0.6391], ["O", 0.588, 0.3802, 0.6613], ["O", 0.8794, 0.1896, 0.6641], ["O", 0.5323, 0.7572, 0.7227], ["Ba", 0.9226, 0.6424, 0.8809], ["O", 0.6616, 0.3626, 0.969], ["O", 0.206, 0.109, 0.6669], ["Ba", 0.2175, 0.1417, 0.7607], ["Ba", 0.8352, 0.5323, 0.5699], ["Ba", 0.2175, 0.0364, 0.9358], ["O", 0.5073, 0.0127, 0.9664], ["Ba", 0.6629, 0.1542, 0.5738], ["O", 0.3387, 0.6824, 0.5383], ["Ba", 0.0188, 0.86, 0.6498], ["Ba", 0.1782, 0.4916, 0.571], ["Ba", 0.8433, 0.9381, 0.9361], ["Ba", 0.9134, 0.7063, 0.797], ["Ba", 0.4512, 0.9769, 0.7593]]}, "definitions": "The barrier for holes is the channel's valence edge less the insulator's, and that for electrons is the insulator's conduction edge less the channel's. By our own rule, the glass's valence edge passes over one filled level for every 20 anions, which in oxides usually puts it 0.2 to 0.7 eV under the highest, and with nitrogen can put it further. Its conduction edge passes over up to as many empty levels that are spread over fewer than ten atoms.", "run_times": ["r²SCAN and HSE06 on the channel's crystal (8 atoms): 8 s on 16 vCPUs (Intel Xeon).", "melt, quench and vibrations of the glass with PET-MAD, 6 runs (88 atoms): 935 to 1,506 s each on 4 vCPUs (AMD EPYC).", "r²SCAN relaxation of the glass in the DFT code, 6 runs (88 atoms): 201 to 2,735 s each on 16 vCPUs (AMD EPYC, Intel Xeon).", "levels of the glass in the DFT code, once with HSE06 and twice with dielectric-dependent PBE0, 6 runs (88 atoms): 299 to 526 s each on 16 vCPUs (AMD EPYC, Intel Xeon).", "melt and quench of the insulator on the channel with PET-MAD, 10 runs (262 atoms): 591 to 2,908 s each on 16 vCPUs (AMD EPYC, Intel Xeon).", "r²SCAN relaxation of the stack in the DFT code, 10 runs (358 atoms): 234 to 407 s each on 16 vCPUs (AMD EPYC, Intel Xeon)."]}